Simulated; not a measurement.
{"what": "Modifying a surface, as before an etch: added Br, on a rearranged form of bare C54-TiSi₂(001)", "coverage": "1 Br atom in the cell, which is 0.6 per nm², or 1/8 for each (1×1) cell of the unreconstructed face", "series": "The coverage changes, through 1, 6, 8, 12, 18 and 24 in the cell.", "method": "Plane-wave PAW DFT in our DFT code, with a smooth cutoff centred on 570 eV, a Γ-centred 3×3 mesh, a dipole correction, and Gaussian smearing of 0.2 eV, extrapolated to zero. Slabs and gases were relaxed in r²SCAN+rVV10. RPBE and rev-vdW-DF2 are single points on the r²SCAN+rVV10 structures and lattice, and of those only rev-vdW-DF2 has dispersion. The cell keeps the untreated lattice, so a modified layer can be strained. Energies have no zero-point, thermal or spin–orbit terms, and none is a barrier. Each slab's energy had a search for lower electronic states, spin-polarised ones included. Each gas is the lowest of a few shapes, in each functional's own lowest spin, which needn't be the measured ground state.", "starting_surface": "Ti₃₂Si₆₄, over 156.7 Å². The slab was cut from the bulk crystal, with 4 atomic layers. The lowest 2 are held at the bulk's places. This four-layer slab takes a slight (2×1) distortion, which is calculated and not a measured one. All that, and any count in its name, describes the surface as it was first made. A further search with nothing added, on learned potentials and then in DFT, found a rearranged form, which is the start here. Its energy against the first, in eV a cell, is -1.05 in r²SCAN+rVV10, -0.67 in RPBE and -0.69 in rev-vdW-DF2. Back bonds broken: 12 Si–Ti and 5 Si–Si. New ones: 1 Ti–Ti, 6 Si–Si and 7 Si–Ti. Atoms other than H, N, O, S and halogens that lie over 1.2 Å from the first places that they best match: 5 Si (up to 3.8 Å; 1 lifted, by up to 1.5) and 2 Ti (up to 3.9 Å). Its top, from which heights count, lies 1.5 Å above the first form's. A real surface needn't have this form.", "search": "Basin hopping with short anneals, on the learned potentials PET-MAD-XS and PET-MAD-S (1.6), which have no spin, tried 4,770 structures, with the added atoms on the surface, in its bonds and beneath it. The lowest from a search that began on the surface as it was first made was a start and a candidate too. The lowest structures with other added elements were also tried here, first on a learned potential. The structure shown was missed by this coverage's own search, and made from the lowest with another element in the added one's place. The surface's own atoms could move, but none was added or lost. A structure didn't count if a molecule had come off, if two like added atoms had bonded, if one lay among the held atoms, or if it stood over 6 Å above the starting top. DFT calculated 19 of them and relaxed 11, with PET-MAD-S choosing the optimiser's steps. DFT ranked them without spin, apart from the few that had a search for lower states. The lowest in this cell needn't be the real surface's form, nor one that it can reach.", "known_errors": "This surface's values haven't been checked against measurements. On elemental metals, r²SCAN+rVV10 overbound 14 measured adatoms by a mean 12% of their bonds (0.41 eV), and RPBE erred by 5%. Against nine measured enthalpies of reactions among main-group gases, the bare electronic energies were off by a mean 2% (0.16 eV) in r²SCAN+rVV10, 8% in RPBE, 5% in rev-vdW-DF2 and 2% in HSE06. Against four of tungsten's fluorides, which also lack spin–orbit coupling, r²SCAN+rVV10 overbound by a mean 7% (0.9 eV). Removal energies haven't been checked against measurements, and aren't etch rates. They can jump by several eV between coverages, with how well the hole heals. Of about 1,600 whose remaining atoms another calculation also reached, a fifth were over 10% lower with the rest in its lowest known form. RPBE's removal energies can be far below the others'. In one test each on Si, TiN and HfO₂, relaxing the slabs in RPBE at its own volume raised them by 1, 5 and 19% (up to 0.65 eV), which closed under a fifth of that difference. A second search, twice as hard and from another seed, ended over 0.05 eV a cell above or below the first in 3 of 78 plain overlayers, and in 33 of 76 rebuilt layers. Those 33 differed by a median 3% of the mean reaction energy (0.04 eV), and four by over 10%. On the same structures and one k-point, VASP differed from our DFT code by a mean 0.7% in both 173 reaction energies (0.01 eV) and 100 removal energies (0.03 eV). Lower structures can still have been missed. A rebuilt layer's shift of levels depends on the structure that its search ended in, which all the methods share. In 76 such layers a second search moved it by a mean 22% (0.24 eV) in r²SCAN+rVV10, and by up to 2 eV, with a change of sign. It moved 78 plain overlayers' shifts by a mean 4%, and seven of those by 0.05 to 0.5 eV.", "lowest_structure_in_r²SCAN+rVV10": "Back bonds broken in the cell: 5. Added atoms that lie beneath a neighbour: 0. Atoms other than H, N, O, S and halogens that lie over 1.2 Å from the starting places that they best match: 1 Si (up to 2.1 Å). New bonds among the surface's own atoms: 2 Si–Si.", "reaction_energies_eV (negative is downhill)": [{"reaction": "1/2 Br₂(g) → Br(surface)", "mean_from_the_starting_surface": {"r²SCAN+rVV10": -2.56, "RPBE": -1.65, "rev-vdW-DF2": -2.26}, "methods_on_its_sign": "they agree"}, {"reaction": "Br(g) → Br(surface)", "mean_from_the_starting_surface": {"r²SCAN+rVV10": -3.73, "RPBE": -2.76, "rev-vdW-DF2": -3.51}, "methods_on_its_sign": "they agree"}, {"reaction": "HBr(g) → Br(surface) + 1/2 H₂(g)", "mean_from_the_starting_surface": {"r²SCAN+rVV10": -2.04, "RPBE": -1.17, "rev-vdW-DF2": -1.82}, "methods_on_its_sign": "they agree"}], "taking_off_an_atom": {"about": "The energy to take one atom of the surface into the gas, alone or with ligands from within 5 Å. PET-MAD-S ranked up to 12 unlike atoms that have enough within that reach, mostly with only their own and the nearest others, and DFT relaxed what the easiest of those left behind. That had no further search, so each value is an upper bound on its reaction's energy in this cell. A lone atom was taken from a modified site. Bonds and moves are net changes, since a like atom can drop into the hole. Only these products were tried.", "from_this_surface": [{"leaves_as": "Ti(g)", "its_unpaired_electrons_in_r²SCAN+rVV10": 4, "energy_eV": {"r²SCAN+rVV10": 6.85, "RPBE": 6.45, "rev-vdW-DF2": 7.16}, "methods_on_the_sign": "they agree", "bonds_cut": {"Ti–Ti": 1, "Si–Ti": 5, "Ti–Br": 1}, "atoms_tried": 2, "largest_move_of_the_rest_Å": 0.73}], "from_the_starting_surface": [{"leaves_as": "Ti(g)", "its_unpaired_electrons_in_r²SCAN+rVV10": 4, "energy_eV": {"r²SCAN+rVV10": 6.74, "RPBE": 6.46, "rev-vdW-DF2": 7.1}, "methods_on_the_sign": "they agree", "bonds_cut": {"Ti–Ti": 1, "Si–Ti": 6}, "atoms_tried": 8, "largest_move_of_the_rest_Å": 0.59}]}, "the_modified_layer": {"about": "All in r²SCAN+rVV10, as means over each group. For the surface's own atoms, two numbers are the values before and after the modification. Bonds are judged by distance. A back bond joins two of the starting surface's atoms, other than H and terminal groups, and counts as broken once it's 25% longer or another atom has gone into it. ICOHP (more negative for a stronger covalent bond, and not a bond energy) and the bond order ICOBI come from our DFT code's own, still provisional projection, and compare only between bonds of the same elements. Bader's charges are left out where their basins are in doubt. Löwdin's depend on the projection, and show only trends.", "added_atoms": [{"atoms": "1 Br, bonded to 2 Ti", "height_over_those_Å": 1.82, "Bader_charge_e": -0.67, "Löwdin_charge_e": -0.27, "Br–Ti": {"length_Å": 2.602, "range_Å": [2.56, 2.64], "ICOHP_eV": -2.56, "ICOBI": 0.46}}], "lowest_and_highest_added_atom_over_the_starting_top_Å": [0.21, 0.21], "mean_distance_to_the_nearest_like_added_atom_Å": {"Br": 12.55}, "the_surface's_atoms": [{"atoms": "2 Ti, bonded to 1 Br of the added atoms", "rise_Å": 0.02, "Bader_charge_e": [1.18, 1.24], "change_of_Löwdin_charge_e": 0.02, "back_bonds_an_atom": {"before": 7.0, "kept": 6.0, "broken": 1.0}, "kept_back_bonds": {"to": "Si, Ti", "length_Å": [2.643, 2.68], "ICOHP_eV": [-1.9, -1.89], "ICOBI": [0.436, 0.433]}}], "broken_back_bonds_in_the_cell": 5}, "levels_eV": {"work_function_before_and_after": {"r²SCAN+rVV10": [4.5, 4.59], "RPBE": [4.3, 4.39], "rev-vdW-DF2": [4.58, 4.67]}, "its_change": {"r²SCAN+rVV10": 0.09, "RPBE": 0.09, "rev-vdW-DF2": 0.08}}, "other_structures": {"others_that_r²SCAN+rVV10_relaxed_to_within_0.01_to_0.2_eV_a_cell": 3, "some_with_other_sites_or_bonds (which needn't be the next lowest)": [{"r²SCAN+rVV10_energy_above_this_one_eV_a_cell": 0.07, "added_atoms": "1 Br bonded to 2 Ti. Broken bonds of the surface's own: 0."}, {"r²SCAN+rVV10_energy_above_this_one_eV_a_cell": 0.15, "added_atoms": "1 Br bonded to 1 Ti. Broken bonds of the surface's own: 0."}, {"r²SCAN+rVV10_energy_above_this_one_eV_a_cell": 0.19, "added_atoms": "1 Br bonded to 1 Ti. Broken bonds of the surface's own: 3. New ones: 2."}]}, "structure": {"about": "Relaxed in r²SCAN+rVV10, in Cartesian Å, and without its 48 deepest atoms.", "cell": [[12.547, 0.0, 0.0], [-1.763, 12.492, 0.0], [0.0, 0.0, 26.0]], "added": ["Br 8.81 1.16 10.19"], "others": ["Si 4.21 10.21 9.99", "Si 0.03 11.56 9.21", "Si 7.43 4.16 9.16", "Si 7.76 9.99 9.13", "Si -0.50 5.51 8.97", "Ti 2.49 11.64 8.50", "Si 6.63 6.18 8.48", "Si 0.44 9.42 8.45", "Ti 5.71 8.61 8.44", "Ti 10.30 10.10 8.44", "Si 8.54 7.95 8.43", "Ti 4.97 4.02 8.41", "Si 11.19 7.62 8.40", "Ti 9.44 5.52 8.40", "Ti 6.97 1.77 8.39", "Si 3.00 9.08 8.39", "Ti 8.20 12.30 8.35", "Ti 1.38 7.02 8.33", "Si 4.05 6.43 8.31", "Si 2.25 4.61 8.31", "Si 5.44 11.25 8.27", "Si 4.35 1.62 8.23", "Si 12.49 0.12 8.18", "Si 11.15 3.56 7.99", "Ti 7.18 4.67 6.38", "Ti -0.06 10.97 6.38", "Ti 8.07 9.42 6.34", "Ti 2.81 3.09 6.33", "Si 3.43 0.47 6.32", "Ti -0.87 6.20 6.32", "Si 5.51 2.61 6.29", "Si 2.71 10.40 6.29", "Ti 10.84 1.56 6.29", "Si 6.32 7.30 6.28", "Si 0.23 3.48 6.28", "Ti 6.18 0.04 6.28", "Si 9.77 11.43 6.28", "Si 5.33 9.92 6.27", "Si 10.77 8.82 6.27", "Si 8.91 6.82 6.27", "Si 1.00 1.12 6.27", "Si 4.48 5.23 6.25", "Si 0.86 8.36 6.25", "Ti 3.59 7.82 6.25", "Si 1.80 5.71 6.24", "Si 8.10 2.04 6.24", "Si 9.75 4.23 6.22", "Si 7.16 12.01 6.18"]}, "run_times": ["r²SCAN+rVV10 relaxation of the starting surface in our DFT code, with other functionals' single points, 2 runs (96 atoms): 1,681 to 2,673 s each on 16 vCPUs (AMD EPYC, Intel Xeon).", "r²SCAN+rVV10 relaxations of a gas in our DFT code, with other functionals' single points, 5 runs (1 to 2 atoms): 29 to 625 s each on 8 vCPUs (AMD EPYC).", "r²SCAN+rVV10 relaxations with the treatment undone, in our DFT code (96 atoms): 176 s on 32 vCPUs (AMD EPYC 9755).", "r²SCAN+rVV10 relaxations of the surfaces that products leave behind, in our DFT code, with other functionals' single points, 2 runs (95 to 96 atoms): 907 to 4,772 s each on 32 vCPUs (AMD EPYC, Intel Xeon).", "basin hopping on the learned potentials PET-MAD-XS and PET-MAD-S (1.6), 3 runs (97 atoms): 891 to 1,219 s each on 16 vCPUs (AMD EPYC, Intel Xeon).", "r²SCAN+rVV10 relaxations of a coverage's candidates in our DFT code, with other functionals' single points, 2 runs (97 atoms): 971 to 11,700 s each on 32 vCPUs (AMD EPYC, Intel Xeon).", "relaxations with a learned potential, and not DFT (97 atoms): 1 s on one shared H100."]}